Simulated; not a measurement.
{"formula": "Y4PdAl3", "space_group": "P4/mmm", "property": "electric field gradients and quadrupole couplings", "method": {"name": "r²SCAN", "program": "our DFT code", "known_error": "In our tests on 74 crystals, 83 quadrupole couplings of various elements lay typically 10% from the measured ones, and within 25% four times in five, though small ones can be far off."}, "notes": ["The gradients are for atoms at rest. Vzz is the tensor's principal value of largest size. A coupling is the size of eQVzz/h, for the isotope's tabulated quadrupole moment Q (Stone, IAEA, INDC(NDS)-0833, 2021). A site's number counts its element's sites in the structure's order.", "The gradient at Pd is what is left of large parts that cancel. In our repeats of gradients over 0.3 × 10²¹ V/m² that passed our other checks, our DFT code's and VASP's sizes differed by over a quarter at 3 of 36 sites of Pd and 12 of 55 of Pt."], "caution": "Some of these results are doubtful; see the notes after them.", "values": {"sites": {"Y1": {"Vzz_1e21_V_per_m2": 1.09, "asymmetry": 0.0}, "Y2": {"Vzz_1e21_V_per_m2": -0.23, "asymmetry": 0.0}, "Pd": {"Vzz_1e21_V_per_m2": -3.52, "asymmetry": 0.0, "isotope": "105Pd", "quadrupole_coupling_size_MHz": 56.2, "highest_NQR_line_MHz": 16.9}, "Al1": {"Vzz_1e21_V_per_m2": -0.12, "asymmetry": 0.0, "Vzz_axis": "along c", "isotope": "27Al", "quadrupole_coupling_size_MHz": 0.424, "highest_NQR_line_MHz": 0.127}, "Al2": {"Vzz_1e21_V_per_m2": -0.17, "asymmetry": 0.0, "Vzz_axis": "along c", "isotope": "27Al", "quadrupole_coupling_size_MHz": 0.599, "highest_NQR_line_MHz": 0.18}}}, "structure": {"cell": {"a": 3.578, "c": 14.332}, "sites": [["Y", "2g", 0, 0, 0.1176], ["Y", "2g", 0, 0, 0.3726], ["Pd", "1c", 0.5, 0.5, 0], ["Al", "1d", 0.5, 0.5, 0.5], ["Al", "2h", 0.5, 0.5, 0.2461]], "relaxed_in": "r²SCAN", "starting_structure": "a calculated one from the Alexandria database"}, "ground_state": {"method": "r²SCAN", "program": "our DFT code", "energy_above_hull_meV_per_atom": 42, "magnetic_order": "none"}, "notes_on_the_results": {"notes": ["At Al1, a coarser mesh of k-points changes the gradient by 7%.", "By Löwdin's projections, Al1's p orbital along the axis of Vzz holds 0.78 electrons, and the two across it 0.76 each on average; Al2's p orbital along the axis of Vzz holds 0.82 electrons, and the two across it 0.77 each on average. These counts move charge from anions to cations, so they compare only between sites with like neighbours, and to about 0.03 electron. In our tests an imbalance of under 0.2 electron followed the gradient poorly.", "At Y1, Y2 and Pd, a coarser mesh of k-points may change the gradient by up to a quarter, or by 0.04 × 10²¹ V/m² where it is small."]}, "run_times": {"this_property": ["Our DFT code, r²SCAN single point with electric field gradients (8 atoms, 2,048 k-points): 10 s on 16 vCPUs (AMD EPYC).", "Our DFT code, r²SCAN single point with electric field gradients (8 atoms, 972 k-points): 20 s on 4 vCPUs (AMD EPYC).", "Our DFT code, r²SCAN single point (8 atoms, 484 k-points): 15 s on 4 vCPUs (AMD EPYC).", "Together these used 5.0 vCPU-minutes."]}}